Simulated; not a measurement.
{"formula": "YPS4", "space_group": "I4_1/acd", "property": "point defect", "of": {"defect": "La on Y's site", "site": ["Y", "8a", 0, 0.25, 0.375]}, "method": {"name": "r²SCAN supercell at one k-point, searched from several starting structures in PBEsol, corrected for its size, and set against HSE06's band edges", "program": "VASP 6.6.1, with our DFT code for the band edges and the permittivity, and pydefect 0.10.1 for the correction"}, "notes": ["Where La has a partly filled d or f shell, its levels are less sure, since r²SCAN misplaces such a shell.", "An electron that might trap itself beside it wasn't sought. Only the nearest neighbours are listed, so longer bonds may be left out. HSE06 often makes so wide a gap too narrow, by a few tenths of an eV or, in the widest, by over 2 eV, so levels may lie further from one edge or both than is given, and one just inside the true gap may be missed. The edges' error also passes into the formation energies of charged states, and of those with a shallow or localised carrier.", "The remaining notes are on the crystal's structure and ground state.", "The gap in r²SCAN is typically 20 to 30% too narrow, by our tests."], "caution": "Some of these results are doubtful; see the notes after them.", "values": {"host_band_gap_eV": 3.21, "stable_charges": [0], "transition_levels": [], "formation_energy_with_fermi_level_at_valence_band_top_eV": {"0": 0.07}, "formation_energy_with_fermi_level_in_mid_gap_eV": 0.07, "growth_for_these_energies": {"favours_the_defect": "most", "chemical_potentials_from_elements_at_0_K_eV": {"La": -5.88, "Y": -5.23}, "in_equilibrium_with": ["solid LaPS₄ from the Materials Project"]}}, "structure": {"origin_choice": 2, "cell": {"a": 10.74, "c": 19.095}, "sites": [["Y", "8a", 0, 0.25, 0.375], ["Y", "8b", 0, 0.25, 0.125], ["P", "16e", 0.0377, 0, 0.25], ["S", "32g", 0.0661, 0.0043, 0.8391], ["S", "32g", 0.0882, 0.1133, 0.0034]], "relaxed_in": "r²SCAN", "starting_structure": "a measured one from the Crystallography Open Database"}, "ground_state": {"method": "r²SCAN", "program": "our DFT code", "energy_above_hull_meV_per_atom": 0, "magnetic_order": "none"}, "notes_on_the_results": {"notes": ["Charges from +2 to −2 were calculated, in a supercell of 48 atoms whose images lie 10.7 Å apart. There, at one mean-value k-point, away from Γ, VASP relaxed 18 defect structures with PBEsol, and then, with r²SCAN, the best at each charge that the defect held. A relaxation stops, often at its first step in the second functional, once it is predicted to gain under 4 meV more in the first or 8 meV in the second, and that gain is counted. One that runs out of steps may have up to 50 meV left. The size correction (after Kumagai and Oba) uses a static permittivity of 10.3 to 11.8 by axis. Of two sites it is on the one that is lowest at a charge of 0, by 0.01 eV in PBEsol. Its other charges were started only there, and on another site its levels may differ.", "Aligned by the mean electrostatic potential, HSE06's valence-band top lies 0.41 eV below r²SCAN's, and its conduction-band bottom 0.23 eV above r²SCAN's, whose gap is 2.57 eV with the supercell's settings. Unless it is said below, a deep level stays put while those edges move, so its depth changes by that edge's shift.", "At a charge of 0, it has 8 S at 2.93 to 3.09 Å, where Y had 8 S at 2.82 to 3.01 Å. At a charge of +1 the defect has the localised hole. It is shared by two S, which close from 3.60 to 3.09 Å and hold 36% of its orbital each.", "At a charge of +2 it or the atoms near it can rearrange, but the best such structure that was found misses being stable by 0.35 eV where it comes nearest: it has 8 S at 2.84 to 3.04 Å, where Y had 8 S at 2.82 to 3.01 Å, and lies 0.3 Å off the site, and 2 S atoms have moved 0.8 to 1.0 Å off their sites, and two S have formed a bond of 2.10 Å.", "These further numbers aren't settled. The distortion that traps the hole costs 0.73 eV, so that its light would peak at 2.36 eV.", "A hole traps itself beside it by 0.12 eV, and in the perfect crystal by 0.20 eV, so the defect hardly binds it, and the energy and levels at a charge of +1 aren't counted.", "These numbers aren't settled, and are only for information. With the Fermi level at the valence-band top, the formation energy came out at 0.30 eV at a charge of +2 and −0.05 eV at +1. A localised carrier's energy is from an orbital of the distorted cell without it, and moves with its band edge from r²SCAN to HSE06. Counted from the valence-band top, the runs put the level (+1/0) at 0.12 eV.", "The remaining notes are on the crystal's structure and ground state.", "Only estimates put some other structures of this formula higher, so one may still be lower. They rest on stored DFT results in our DFT code's r²SCAN+rVV10, shifted by a fit to the scale of our DFT code's r²SCAN. Only the shift depends on structures that a learned potential relaxed."], "on_the_method": {"known_error": "This sort of defect wasn't checked systematically, but donors' levels deeper than 0.1 eV were 0.4 eV from measured ones on average, and anion vacancies' 0.6 eV; formation energies were 0.5 eV off for Schottky and Frenkel pairs, nearly all in halides, and a like calculation of neutral oxygen vacancies was 0.8 eV off."}}, "run_times": {"this_property": ["Our DFT code, r²SCAN single point (48 atoms, 16 k-points): 24 s on 4 vCPUs (Intel Xeon).", "Our DFT code, HSE06 single point with band energies (48 atoms, 2×2×2 k-mesh, bands at 2 k-points): 3.5 min on 32 vCPUs (Intel Xeon).", "Our DFT code, r²SCAN single point with band energies (48 atoms, 16 k-points, bands at 4 k-points): 15 s on 16 vCPUs (Intel Xeon).", "Our DFT code, r²SCAN DFPT Γ-point phonons, permittivity and Born charges with their ground state (48 atoms, 16 k-points, further k-points of its own for the field's response): 2.5 min on 16 vCPUs (AMD EPYC).", "pydefect, finite-size charge corrections, 20 runs: 2 to 5 s each on 4 vCPUs (AMD EPYC), summing to 54 s.", "Its runs, timed or not, include those on the perfect crystal, and any on an element, but not those behind its hull of competing phases."]}}